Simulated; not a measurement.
{"series": "CH3OH* + I* → CH3O* + HI* on Mo(110)", "what_changes": "the layer that covers the face", "about": "These values are gathered from the members' own records, and the series may have further members that aren't given here. A pair of members is compared in the methods that have both. The methods disagree on it if two put it in opposite orders, each by more than any stated margin, and it's otherwise too close to tell if one is within that margin. Signs are counted likewise. A percentage is null where the mean size is within the margin. Agreement between methods doesn't show that they're right.", "quantities": [{"quantity": "the top above the reactants, in eV", "methods_and_checks": ["Plane-wave PAW DFT. rev-vdW-DF2 made the structures and vibrations, from starts that learned potentials proposed, and r²SCAN+rVV10, optB88-vdW and RPBE are single points on those structures. optB88-vdW is close kin to rev-vdW-DF2, so their agreement shows little. RPBE has no dispersion, so it binds large fragments too weakly, to the slab and to each other. A star marks what is adsorbed. Energies are electronic, with no zero-point energy unless they say so. PET-MAD ran with D3 dispersion. A covered cell keeps its whole layer, and no barrier to getting through that is counted. Against 15 barriers of small molecules on Ru, Rh, Ir and NiAl, derived from measurements (three are those of functionals that match molecular beams, one of them RPBE), the mean absolute error was 0.41 eV (46% of the mean size) in rev-vdW-DF2, 0.50 (55%) in r²SCAN+rVV10, 0.35 (39%) in optB88-vdW and 0.16 (18%) in RPBE. On average rev-vdW-DF2 put the 7 from the gas 0.56 eV (77%) too low, the 5 splittings on the surface 0.29 eV (31%) too low and the 3 recombinations 0.28 eV (22%) too high. In rev-vdW-DF2, 29 differences between them of over 0.2 eV (0.87 on average) were 58% off, and 86% had the right sign. So rev-vdW-DF2 missed our pass mark (0.2 eV and 25%, with differences under 50% off and 85% right in sign). RPBE met it. Trends between faces are barely tested. No measured case had a halogen, a precursor or a large ligand, or was on Mo or a silicide. That check is of clean faces. Among spectators only two values were checked, water's binding among O on Ru and CO's barrier to burning among O on Rh (with 0.44 of a layer, against the measured 0.5), and the mean absolute error was 0.18 eV (20% of the mean size) in rev-vdW-DF2, 0.33 (37%) in r²SCAN+rVV10, 0.18 (21%) in optB88-vdW and 0.27 (30%) in RPBE. These are too few for a pass."], "members": [{"member": "none", "rev-vdW-DF2": 1.26, "r²SCAN+rVV10": 1.37, "optB88-vdW": 1.24, "RPBE": 1.52}, {"member": "I*, 6 in the cell, or 5.3 a nm²", "note": "Its own record lists doubts. ", "rev-vdW-DF2": 1.37, "r²SCAN+rVV10": 1.56, "optB88-vdW": 1.31, "RPBE": 1.62}], "agreement": {"margin": 0.05, "all methods but RPBE": {"on_each_member's_sign": {"agree": 2, "disagree": 0}, "on_each_pair's_order": {"agree": 1, "disagree": 0}}, "all methods": {"on_each_member's_sign": {"agree": 2, "disagree": 0}, "on_each_pair's_order": {"agree": 1, "disagree": 0}}, "r²SCAN+rVV10 against rev-vdW-DF2": {"on_each_member's_sign": {"agree": 2, "disagree": 0}, "on_each_pair's_order": {"agree": 1, "disagree": 0}, "mean_difference": 0.15, "mean_absolute_difference_as_percent_of_the_mean_size": 11.4, "mean_absolute_difference_in_changes_between_members_as_percent_of_their_mean_size": 72.7}, "optB88-vdW against rev-vdW-DF2": {"on_each_member's_sign": {"agree": 2, "disagree": 0}, "on_each_pair's_order": {"agree": 1, "disagree": 0}, "mean_difference": -0.04, "mean_absolute_difference_as_percent_of_the_mean_size": 3.0, "mean_absolute_difference_in_changes_between_members_as_percent_of_their_mean_size": 36.4}, "RPBE against rev-vdW-DF2": {"on_each_member's_sign": {"agree": 2, "disagree": 0}, "on_each_pair's_order": {"agree": 1, "disagree": 0}, "mean_difference": 0.255, "mean_absolute_difference_as_percent_of_the_mean_size": 19.4, "mean_absolute_difference_in_changes_between_members_as_percent_of_their_mean_size": 9.1}}}]}